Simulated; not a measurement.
{"series": "Ions by the loss of all but C2H from the acetylenes HC≡CX, in the gas", "what_changes": "the group X", "about": "These values are gathered from the members' own records, and the series may have further members that aren't given here. A pair of members is compared in the methods that have both. The methods disagree on it if two put it in opposite orders, each by more than any stated margin, and it's otherwise too close to tell if one is within that margin. Signs are counted likewise. A percentage is null where the mean size is within the margin. Agreement between methods doesn't show that they're right.", "quantities": [{"quantity": "the threshold at 0 K of dissociative attachment, with the electron on what is lost, in eV", "methods_and_checks": ["A threshold is the least energy that an electron has to bring for the parts at rest, with no barrier or resonance calculated, and a negative one means that the step gives out energy. Single points in PySCF, in a triple-zeta basis with diffuse functions (quadruple zeta for CCSD(T)), on ωB97X-D3(BJ) structures, with a shared spin–orbit shift and, unless the value is vertical, zero-point energy. A member may never have been made. Each ion has the lowest form that any start reached. Other isomers weren't searched for, and may lie lower. Thresholds of attachment aren't checked against measurements."], "members": [{"member": "e⁻ + C2H2 → C2H + H⁻", "ωB97M-V": 5.06, "PBE0-D3(BJ)": 5.05, "r²SCAN-D4": 4.88, "B2GP-PLYP-D3(BJ)": 5.24, "CCSD(T)": 4.97}, {"member": "e⁻ + C2HF → C2H + F⁻", "ωB97M-V": 2.41, "PBE0-D3(BJ)": 2.43, "r²SCAN-D4": 2.25, "B2GP-PLYP-D3(BJ)": 2.27, "CCSD(T)": 2.18}, {"member": "e⁻ + CH3C≡CH → C2H + CH3⁻", "ωB97M-V": 5.53, "PBE0-D3(BJ)": 5.56, "r²SCAN-D4": 5.32, "B2GP-PLYP-D3(BJ)": 5.53, "CCSD(T)": 5.33}, {"member": "e⁻ + HC3N → C2H + CN⁻", "ωB97M-V": 2.71, "PBE0-D3(BJ)": 2.93, "r²SCAN-D4": 2.79, "B2GP-PLYP-D3(BJ)": 2.86, "CCSD(T)": 2.63}], "agreement": {"margin": 0.05, "all methods": {"on_each_member's_sign": {"agree": 4, "disagree": 0}, "on_each_pair's_order": {"agree": 6, "disagree": 0}}, "PBE0-D3(BJ) against ωB97M-V": {"on_each_member's_sign": {"agree": 4, "disagree": 0}, "on_each_pair's_order": {"agree": 6, "disagree": 0}, "mean_difference": 0.065, "mean_absolute_difference_as_percent_of_the_mean_size": 1.8, "mean_absolute_difference_in_changes_between_members_as_percent_of_their_mean_size": 6.0}, "r²SCAN-D4 against ωB97M-V": {"on_each_member's_sign": {"agree": 4, "disagree": 0}, "on_each_pair's_order": {"agree": 6, "disagree": 0}, "mean_difference": -0.117, "mean_absolute_difference_as_percent_of_the_mean_size": 4.0, "mean_absolute_difference_in_changes_between_members_as_percent_of_their_mean_size": 7.6}, "B2GP-PLYP-D3(BJ) against ωB97M-V": {"on_each_member's_sign": {"agree": 4, "disagree": 0}, "on_each_pair's_order": {"agree": 6, "disagree": 0}, "mean_difference": 0.0475, "mean_absolute_difference_as_percent_of_the_mean_size": 3.0, "mean_absolute_difference_in_changes_between_members_as_percent_of_their_mean_size": 9.5}, "CCSD(T) against ωB97M-V": {"on_each_member's_sign": {"agree": 4, "disagree": 0}, "on_each_pair's_order": {"agree": 6, "disagree": 0}, "mean_difference": -0.15, "mean_absolute_difference_as_percent_of_the_mean_size": 3.8, "mean_absolute_difference_in_changes_between_members_as_percent_of_their_mean_size": 4.8}}}, {"quantity": "the threshold at 0 K of dissociative ionisation, in eV", "methods_and_checks": ["A threshold is the least energy that an electron has to bring for the parts at rest, with no barrier or resonance calculated, and a negative one means that the step gives out energy. Single points in PySCF, in a triple-zeta basis with diffuse functions (quadruple zeta for CCSD(T)), on ωB97X-D3(BJ) structures, with a shared spin–orbit shift and, unless the value is vertical, zero-point energy. A member may never have been made. Each ion has the lowest form that any start reached. Other isomers weren't searched for, and may lie lower. The check that follows covers only the members that are marked as within it. On 16 measured thresholds of dissociative ionisation (of halomethanes, three hydrides and three carbonyls), ωB97M-V is off by a mean of 0.25 eV (2.1%), which passes the limit of 3% that was set beforehand, as do its trends."], "members": [{"member": "e⁻ + C2H2 → C2H⁺ + H + 2 e⁻", "note": "It's within the check.", "ωB97M-V": 17.25, "PBE0-D3(BJ)": 17.05, "r²SCAN-D4": 16.89, "B2GP-PLYP-D3(BJ)": 17.23, "CCSD(T)": 17.27}, {"member": "e⁻ + C2HF → C2H⁺ + F + 2 e⁻", "note": "It's within the check.", "ωB97M-V": 17.18, "PBE0-D3(BJ)": 17.07, "r²SCAN-D4": 16.88, "B2GP-PLYP-D3(BJ)": 17.11, "CCSD(T)": 17.11}, {"member": "e⁻ + CH3C≡CH → C2H⁺ + CH3 + 2 e⁻", "note": "It's within the check.", "ωB97M-V": 17.01, "PBE0-D3(BJ)": 16.9, "r²SCAN-D4": 16.53, "B2GP-PLYP-D3(BJ)": 16.97, "CCSD(T)": 16.97}, {"member": "e⁻ + C4H2 → C2H⁺ + C2H + 2 e⁻", "note": "It's within the check.", "ωB97M-V": 18.65, "PBE0-D3(BJ)": 18.61, "r²SCAN-D4": 18.32, "B2GP-PLYP-D3(BJ)": 18.74, "CCSD(T)": 18.53}, {"member": "e⁻ + HC3N → C2H⁺ + CN + 2 e⁻", "note": "It's within the check.", "ωB97M-V": 18.32, "PBE0-D3(BJ)": 18.24, "r²SCAN-D4": 17.91, "B2GP-PLYP-D3(BJ)": 18.35, "CCSD(T)": 18.08}], "agreement": {"margin": 0.05, "all methods": {"on_each_member's_sign": {"agree": 5, "disagree": 0}, "on_each_pair's_order": {"agree": 9, "disagree": 0, "too_close_to_tell": 1}}, "PBE0-D3(BJ) against ωB97M-V": {"on_each_member's_sign": {"agree": 5, "disagree": 0}, "on_each_pair's_order": {"agree": 9, "disagree": 0, "too_close_to_tell": 1}, "mean_difference": -0.108, "mean_absolute_difference_as_percent_of_the_mean_size": 0.6, "mean_absolute_difference_in_changes_between_members_as_percent_of_their_mean_size": 7.9}, "r²SCAN-D4 against ωB97M-V": {"on_each_member's_sign": {"agree": 5, "disagree": 0}, "on_each_pair's_order": {"agree": 9, "disagree": 0, "too_close_to_tell": 1}, "mean_difference": -0.376, "mean_absolute_difference_as_percent_of_the_mean_size": 2.1, "mean_absolute_difference_in_changes_between_members_as_percent_of_their_mean_size": 10.0}, "B2GP-PLYP-D3(BJ) against ωB97M-V": {"on_each_member's_sign": {"agree": 5, "disagree": 0}, "on_each_pair's_order": {"agree": 10, "disagree": 0}, "mean_difference": -0.002, "mean_absolute_difference_as_percent_of_the_mean_size": 0.3, "mean_absolute_difference_in_changes_between_members_as_percent_of_their_mean_size": 8.8}, "CCSD(T) against ωB97M-V": {"on_each_member's_sign": {"agree": 5, "disagree": 0}, "on_each_pair's_order": {"agree": 10, "disagree": 0}, "mean_difference": -0.09, "mean_absolute_difference_as_percent_of_the_mean_size": 0.6, "mean_absolute_difference_in_changes_between_members_as_percent_of_their_mean_size": 13.6}}}, {"quantity": "the threshold at 0 K of dissociative attachment, with the electron on what remains, in eV", "methods_and_checks": ["A threshold is the least energy that an electron has to bring for the parts at rest, with no barrier or resonance calculated, and a negative one means that the step gives out energy. Single points in PySCF, in a triple-zeta basis with diffuse functions (quadruple zeta for CCSD(T)), on ωB97X-D3(BJ) structures, with a shared spin–orbit shift and, unless the value is vertical, zero-point energy. A member may never have been made. Each ion has the lowest form that any start reached. Other isomers weren't searched for, and may lie lower. Thresholds of attachment aren't checked against measurements."], "members": [{"member": "e⁻ + C2H2 → C2H⁻ + H", "ωB97M-V": 2.67, "PBE0-D3(BJ)": 2.7, "r²SCAN-D4": 2.68, "B2GP-PLYP-D3(BJ)": 2.71, "CCSD(T)": 2.7}, {"member": "e⁻ + C2HF → C2H⁻ + F", "ωB97M-V": 2.6, "PBE0-D3(BJ)": 2.73, "r²SCAN-D4": 2.67, "B2GP-PLYP-D3(BJ)": 2.58, "CCSD(T)": 2.54}, {"member": "e⁻ + CH3C≡CH → C2H⁻ + CH3", "ωB97M-V": 2.43, "PBE0-D3(BJ)": 2.56, "r²SCAN-D4": 2.32, "B2GP-PLYP-D3(BJ)": 2.45, "CCSD(T)": 2.4}, {"member": "e⁻ + C4H2 → C2H⁻ + C2H", "ωB97M-V": 4.07, "PBE0-D3(BJ)": 4.27, "r²SCAN-D4": 4.11, "B2GP-PLYP-D3(BJ)": 4.21, "CCSD(T)": 3.95}, {"member": "e⁻ + HC3N → C2H⁻ + CN", "ωB97M-V": 3.75, "PBE0-D3(BJ)": 3.9, "r²SCAN-D4": 3.7, "B2GP-PLYP-D3(BJ)": 3.83, "CCSD(T)": 3.5}], "agreement": {"margin": 0.05, "all methods": {"on_each_member's_sign": {"agree": 5, "disagree": 0}, "on_each_pair's_order": {"agree": 9, "disagree": 0, "too_close_to_tell": 1}}, "PBE0-D3(BJ) against ωB97M-V": {"on_each_member's_sign": {"agree": 5, "disagree": 0}, "on_each_pair's_order": {"agree": 9, "disagree": 0, "too_close_to_tell": 1}, "mean_difference": 0.128, "mean_absolute_difference_as_percent_of_the_mean_size": 4.1, "mean_absolute_difference_in_changes_between_members_as_percent_of_their_mean_size": 8.1}, "r²SCAN-D4 against ωB97M-V": {"on_each_member's_sign": {"agree": 5, "disagree": 0}, "on_each_pair's_order": {"agree": 9, "disagree": 0, "too_close_to_tell": 1}, "mean_difference": -0.008, "mean_absolute_difference_as_percent_of_the_mean_size": 1.8, "mean_absolute_difference_in_changes_between_members_as_percent_of_their_mean_size": 10.2}, "B2GP-PLYP-D3(BJ) against ωB97M-V": {"on_each_member's_sign": {"agree": 5, "disagree": 0}, "on_each_pair's_order": {"agree": 10, "disagree": 0}, "mean_difference": 0.052, "mean_absolute_difference_as_percent_of_the_mean_size": 1.9, "mean_absolute_difference_in_changes_between_members_as_percent_of_their_mean_size": 8.6}, "CCSD(T) against ωB97M-V": {"on_each_member's_sign": {"agree": 5, "disagree": 0}, "on_each_pair's_order": {"agree": 10, "disagree": 0}, "mean_difference": -0.086, "mean_absolute_difference_as_percent_of_the_mean_size": 3.2, "mean_absolute_difference_in_changes_between_members_as_percent_of_their_mean_size": 14.7}}}]}